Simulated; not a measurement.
{"formula": "ZnPt3O6", "space_group": "Cmmm", "property": "point defect", "of": {"defect": "N on O's site", "site": ["O", "8p", 0.211, 0.3722, 0]}, "method": {"name": "HSE06 supercell at one k-point, with the atoms held where r²SCAN left them after a search in PBEsol, and corrected for its size", "program": "VASP 6.6.1, with our DFT code for the band gap and the permittivities, and pydefect 0.10.1 for the correction", "known_error": "Only two deep acceptors' levels were checked, which were 0.06 and 0.13 eV deeper than measured."}, "notes": ["Only the nearest neighbours are listed, so longer bonds may be left out.", "The remaining notes are on the crystal's structure and ground state.", "The gap of an oxide of Zn, Cd, In or tetravalent Sn in r²SCAN is often half the real one."], "values": {"host_band_gap_eV": 1.23}, "structure": {"cell": {"a": 7.112, "b": 9.937, "c": 3.173}, "sites": [["Zn", "2a", 0, 0, 0], ["Pt", "2b", 0.5, 0, 0], ["Pt", "4f", 0.25, 0.25, 0.5], ["O", "4j", 0, 0.1493, 0.5], ["O", "8p", 0.211, 0.3722, 0]], "relaxed_in": "r²SCAN", "starting_structure": "a calculated one from the Materials Project"}, "ground_state": {"method": "r²SCAN", "program": "our DFT code", "energy_above_hull_meV_per_atom": 0, "magnetic_order": "none"}, "notes_on_the_results": {"notes": ["Charges from +1 to −1 were calculated, in a supercell of 80 atoms whose images lie 9.5 Å apart. There, at one mean-value k-point, away from Γ, VASP relaxed ten defect structures with PBEsol, and then, with r²SCAN, the best at each charge that the defect held. A relaxation stops, often at its first step in the second functional, once it is predicted to gain under 4 meV more in the first or 8 meV in the second, and that gain is counted. One that runs out of steps may have up to 50 meV left. The size correction (after Kumagai and Oba) uses a static permittivity of 13.4 to 19.5 by axis. Of two sites it is on the one that is lowest at a charge of −1, by 0.85 eV in PBEsol. Its other charges were started only there, and on another site its levels may differ.", "VASP then ran HSE06 on three of the defect's structures and on the perfect cell, with the atoms held. Those are the states that were stable in r²SCAN or might become so, and the hybrid hasn't tested any other charge. The valence-band top is the perfect cell's highest level, moved by r²SCAN's step from its k-point to the true top, and the gap of 1.2 eV is HSE06's by our DFT code. These values leave out spin–orbit coupling, which narrows the ground state's gap by 0.07 eV.", "As the Fermi level rises through the gap, the defect's charge goes from 0 to −1. (0/−1) lies 0.21 eV above the valence-band top and 1.02 eV below the conduction-band bottom. No positive state was found to be stable in the gap.", "Counting from the valence-band top, the study from r²SCAN's energies, in the same gap, has (0/−1) at 0.22 eV.", "At a charge of −1, it has 3 Pt at 1.93 to 2.01 Å and 1 Zn at 2.17 Å, where O had 3 Pt at 1.97 to 2.02 Å. At a charge of 0, with one unpaired electron and 57% of the atoms' spin on one N, it has 3 Pt at 1.88 to 1.95 Å, where O had 3 Pt at 1.97 to 2.02 Å."]}, "run_times": {"this_property": ["Our DFT code, r²SCAN single point (10 atoms, 105 k-points): 8 s on 4 vCPUs (AMD EPYC).", "Our DFT code, HSE06 single point with band energies (10 atoms, 150 k-points, bands at 4 k-points): 80 s on 16 vCPUs (AMD EPYC).", "Our DFT code, r²SCAN single point with band energies (10 atoms, 150 k-points, bands at 4 k-points): 10 s on 4 vCPUs (AMD EPYC).", "Our DFT code, r²SCAN DFPT Γ-point phonons, permittivity and Born charges with their ground state (10 atoms, 336 k-points, 1,344-point k-mesh for the density and further k-points of its own for the field's response): 2.2 min on 16 vCPUs (AMD EPYC).", "pydefect, finite-size charge corrections, 11 runs: 2 s each on 4 vCPUs, summing to 22 s.", "Its runs, timed or not, include those on the perfect crystal, and the semilocal search for the defect's structures."]}}